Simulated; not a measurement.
{"formula": "Al3BN4", "space_group": "Cm", "property": "elastic stiffness", "method": {"name": "r²SCAN, from the stresses under small strains with the atoms relaxed, at 0 K", "program": "dft", "known_error": "In our tests of r²SCAN on semiconductors and insulators without moments, the bulk modulus was typically 6% from the measured one (167 crystals), and the shear modulus 4%, mostly too high (57)."}, "notes": ["The remaining notes are on the crystal's structure and ground state.", "The gap in r²SCAN is typically 20 to 30% too narrow, by our tests."], "caution": "Some of these results are doubtful; see the notes after them.", "structure": {"cell": {"a": 10.835, "b": 2.993, "c": 5.17, "beta": 117.64}, "sites": [["Al", "2a", 0, 0, 0], ["Al", "2a", 0.2391, 0, 0.5791], ["Al", "2a", 0.4838, 0, 0.4781], ["B", "2a", 0.7332, 0, 0.0493], ["N", "2a", 0.0495, 0, 0.3857], ["N", "2a", 0.2869, 0, 0.2625], ["N", "2a", 0.5668, 0, 0.8904], ["N", "2a", 0.7998, 0, 0.8281]], "relaxed_in": "r²SCAN", "starting_structure": "an ordered model of a disordered alloy, made by putting other elements into a structure from the Materials Project or the Crystallography Open Database and relaxing it with the learned potential PET-OMat"}, "values": {"bulk_modulus_GPa": null, "shear_modulus_GPa": null, "young_modulus_GPa": null, "poisson_ratio": null, "elastically_stable": null, "elastic_constants_GPa": null, "density_g_per_cm3": 3.3}, "ground_state": {"method": "r²SCAN", "program": "dft", "energy_above_hull_meV_per_atom": 259, "magnetic_order": "none"}, "notes_on_the_results": {"notes": ["A strain of about 1% moves atoms by up to 0.43 Å, and that cell ends about 13 meV per atom below the relaxed crystal. So the crystal is unstable, or only a small barrier keeps it from a lower structure, and there are no reliable elastic constants. Atoms of the site N2, counting that element's sites in the structure's order, move furthest, one of them roughly along b, under the strain ε₅ = −1.5%, ε₆ = +1.5% (x along a and y in the plane of a and b).", "A linear fit to the stresses all the same gives, in GPa, C₁₁ = 447, C₁₂ = 125, C₁₃ = 134, C₂₂ = 408, C₂₃ = 122, C₃₃ = 457, C₄₄ = −420, C₅₅ = 163, C₆₆ = −69.7, C₁₅ = 14.3, C₂₅ = −20.6, C₃₅ = −10.8, C₄₆ = −357 (atoms relaxed under strains of about 1%, x along a and y in the plane of a and b). By those the crystal would be mechanically unstable. These numbers may be far off, and don't count as results.", "That fit includes the lower structure's stress, so its numbers aren't this crystal's."]}, "run_times": {"this_property": ["r²SCAN relaxation in a fixed cell for the elastic constants, 8 runs (8 atoms, 240 k-points): from 14 s (5 steps) to 66 s (11 steps) on 4 vCPUs, summing to 5.1 min."]}}